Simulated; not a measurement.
{"material": "ScRh on InAs(001)", "family": "metallic compounds on III–V and II–VI semiconductors", "design": {"semiconductor": "InAs", "face": "(001)", "contact": "ScRh"}, "name": "ScRh on InAs(001)", "semiconductor": "InAs", "semiconductor_face": "(001)", "contact": "ScRh", "contact_structure": "relaxed from COD 2310892", "contact_space_group": "Pm-3m", "spin": "none, so any magnetic order is left out", "terminating_element": null, "segregated_element": null, "method": "Periodic cells of alternating semiconductor and contact, each with two interfaces and its own orientation of the contact, which takes the strain. The learned potential PET-MAD chose each cell's endings and arrangement. Our DFT code then relaxed all but the semiconductor's middle in r²SCAN (PAW, 480 eV). A barrier joins r²SCAN's Fermi level to the bulk's HSE06 band edges through the electrostatic potential in that middle, with spin–orbit coupling in the valence edge. It and the interface energy are means of the cell's two interfaces. The interface energy is against the bulk semiconductor and the strained contact, whose strain energy is the learned potential's, at the chemical potentials given, which are in the middle of any range that is left free, and against the pure element for any added atoms. That with no reservoir has each cell at the potentials that favour it least, of those that the two crystals allow. A relaxation has settled once its forces are under 0.12 eV/Å and the next step promises under 0.03 eV, or once they are under 0.35 eV/Å and two steps have gained under 0.03 eV.", "check_against_measurements": {"summary": "This method failed its comparison with measurements on such contacts. Against 47 published barriers of cleanly laid contacts on III–V crystals, nearly all pure metals and two on an antimony-covered face, it was 0.30 eV off (root mean square), and 0.19 eV too low on average. The difference between two contacts on one crystal was 0.22 eV off, which is worse than the 0.17 eV of predicting none, though the difference between two semiconductors under one metal did beat that. These compounds, the ordered alloys and interface energies are unchecked. So these values are this method's, and aren't known to be a real contact's.", "properties": {}}, "notes": ["arsenic's chemical potential is against its layers as r²SCAN relaxed them, which lie much further apart than in grey arsenic", "every interface is clean and at 0 K; the search lets the outer 3 to 4 Å of each crystal mix, which for a reactive metal can take up most or all of the contact, as that may be only 11 Å thick", "the search is short and can miss the lowest arrangement, and the barriers have no image lowering or band bending", "the k-mesh is shifted to leave out the zone's centre, so states at a band's very edge aren't sampled; a negative barrier means that the Fermi level lies in the band, and its size is rough", "VASP supplied the band edges' small steps from the k-mesh to the true extrema, and the spin–orbit shift"], "caution": "Some of these results are doubtful; see the notes after them.", "electron_barrier_eV": -0.58, "hole_barrier_eV": 0.83, "hse06_band_gap_eV": 0.25, "interface_energy_J_per_m2": 0.25, "interface_energy_with_no_reservoir_J_per_m2": 1.52, "values_are": "means over the cells", "cells_without_a_result": 0, "barrier_standard_error_eV": 0.1, "barrier_standard_error_is": "from the 0.14 eV by which such a contact's cells usually scatter", "chemical_potentials_against_the_elements_eV": {"In": -0.39, "As": -0.39, "Sc": -1.09, "Rh": -1.09}, "cells": [{"contact_face": "(100)", "contact_strains_percent": [0.3, 0.3], "area_angstrom2": 93.3, "formula": "As47In40Rh36Sc47", "electron_barrier_eV": -0.56, "hole_barrier_eV": 0.81, "interface_energy_J_per_m2": 0.19, "rough_electron_barriers_at_the_semiconductors_upper_and_lower_faces_from_the_field_in_its_middle_eV": [-0.65, -0.46], "k_mesh": [4, 4, 1], "largest_force_eV_per_angstrom": 0.06, "relaxation_settled": true, "thickest_mixed_layer_angstrom": 2.2, "contact_atoms": 83, "contact_atoms_over_3.6_angstrom_from_the_semiconductors": 54, "structure_from_the_learned_potential": {"lattice_angstrom": [[4.319, 8.638, 0.0], [-8.638, 4.319, 0.0], [3.987, 2.365, 41.441]], "species": ["Sc", "Sc", "Sc", "Sc", "Sc", "Sc", "Sc", "Sc", "Sc", "Rh", "Rh", "Rh", "Rh", "Rh", "Rh", "Rh", "Rh", "Rh", "Sc", "Sc", "Sc", "Sc", "Sc", "Sc", "Sc", "Sc", "Sc", "As", "As", "As", "As", "As", "As", "In", "In", "Sc", "In", "In", "In", "As", "As", "As", "As", "As", "In", "In", "In", "In", "In", "As", "As", "As", "As", "As", "In", "In", "In", "In", "In", "As", "As", "As", "As", "As", "In", "In", "In", "In", "In", "As", "As", "As", "As", "As", "In", "In", "In", "In", "In", "As", "As", "As", "As", "As", "In", "In", "In", "In", "In", "As", "As", "As", "As", "As", "In", "In", "In", "In", "In", "As", "As", "As", "As", "As", "In", "In", "In", "In", "In", "Sc", "As", "As", "As", "As", "As", "As", "Sc", "Sc", "Sc", "Sc", "Sc", "Sc", "Sc", "Sc", "Sc", "Rh", "Rh", "Rh", "Rh", "Rh", "Rh", "Rh", "Rh", "Rh", "Sc", "Sc", "Sc", "Sc", "Sc", "Sc", "Sc", "Sc", "Sc", "Rh", "Rh", "Rh", "Rh", "Rh", "Rh", "Rh", "Rh", "Rh", "Sc", "Sc", "Sc", "Sc", "Sc", "Sc", "Sc", "Sc", "Sc", "Rh", "Rh", "Rh", "Rh", "Rh", "Rh", "Rh", "Rh", "Rh"], "cartesian_positions_angstrom": [[-1.051, 5.617, -18.155], [0.394, 1.277, -18.132], [0.388, 8.506, -18.126], [-3.935, 7.046, -18.109], [1.833, 4.16, -18.096], [3.272, 7.045, -18.089], [-2.495, 2.737, -18.082], [-2.49, 9.935, -18.073], [-5.365, 4.166, -18.04], [-0.341, 3.476, -16.537], [1.111, 6.318, -16.535], [-1.762, 7.78, -16.49], [2.53, 9.225, -16.456], [-6.104, 6.317, -16.447], [-0.327, 10.691, -16.432], [-4.678, 9.207, -16.44], [-3.194, 12.057, -16.44], [-3.199, 4.87, -16.417], [0.383, 1.249, -14.983], [-0.994, 5.674, -14.982], [-3.968, 7.031, -14.941], [0.372, 8.574, -14.929], [3.131, 7.038, -14.843], [-2.445, 9.912, -14.811], [1.668, 4.067, -14.766], [-2.361, 2.76, -14.738], [-5.299, 4.195, -14.629], [-4.711, 9.115, -13.604], [-3.33, 12.128, -13.532], [-3.035, 5.1, -13.375], [0.893, 6.56, -13.171], [-0.078, 10.537, -13.072], [-0.254, 2.722, -12.899], [-1.847, 7.703, -12.65], [-6.251, 6.367, -12.036], [-0.198, 4.841, -11.475], [3.036, 6.398, -11.36], [-2.17, 11.015, -11.242], [-2.365, 2.127, -11.202], [2.058, 4.17, -10.094], [-2.185, 8.613, -10.104], [-2.238, 4.461, -9.904], [-6.444, 4.59, -9.926], [2.205, 8.528, -9.91], [-4.383, 8.602, -8.498], [-0.033, 8.597, -8.464], [-8.609, 4.336, -8.386], [-4.366, 4.349, -8.323], [-0.058, 4.254, -8.302], [-0.006, 10.763, -6.916], [-4.319, 6.519, -6.876], [-4.314, 10.762, -6.941], [0.008, 2.118, -6.83], [-0.006, 6.474, -6.892], [2.16, 6.478, -5.344], [-2.16, 2.16, -5.344], [-2.16, 6.478, -5.344], [-2.16, 10.797, -5.344], [-6.478, 6.478, -5.344], [2.16, 8.638, -3.818], [-2.16, 4.319, -3.818], [-2.16, 8.638, -3.818], [-6.478, 4.319, -3.818], [2.16, 4.319, -3.818], [-4.319, 8.638, -2.29], [0.0, 0.0, -2.29], [0.0, 4.319, -2.29], [0.0, 8.638, -2.29], [-4.319, 4.319, -2.29], [-4.319, 10.797, -0.764], [0.0, 2.16, -0.764], [0.0, 6.478, -0.764], [-4.319, 2.16, -0.764], [-4.319, 6.478, -0.764], [-2.16, 6.478, 0.764], [-2.16, 10.797, 0.764], [-6.478, 6.478, 0.764], [2.16, 6.478, 0.764], [-2.16, 2.16, 0.764], [-2.16, 8.638, 2.29], [-6.478, 4.319, 2.29], [2.16, 4.319, 2.29], [2.16, 8.638, 2.29], [-2.16, 4.319, 2.29], [0.0, 4.319, 3.818], [0.0, 8.638, 3.818], [-4.319, 4.319, 3.818], [-4.319, 8.638, 3.818], [4.319, 8.638, 3.818], [0.0, 6.478, 5.344], [-4.319, 2.16, 5.344], [-4.319, 6.478, 5.344], [-4.319, 10.797, 5.344], [0.0, 2.16, 5.344], [-6.456, 6.51, 6.826], [2.16, 6.463, 6.933], [-2.185, 2.082, 6.798], [-2.157, 6.56, 6.842], [-2.156, 10.786, 6.844], [-2.356, 4.314, 8.224], [-6.477, 4.337, 8.321], [2.142, 8.661, 8.484], [-2.017, 8.679, 8.49], [-6.48, 8.573, 8.542], [-0.297, 3.655, 9.546], [0.047, 0.764, 9.663], [-4.166, 8.663, 9.941], [-4.385, 4.326, 9.89], [0.093, 8.932, 10.142], [-6.744, 7.189, 11.298], [-4.06, 6.387, 11.543], [-4.68, 2.478, 11.75], [-4.947, 9.93, 12.156], [-7.806, 4.684, 12.205], [-0.55, 4.109, 12.196], [0.634, 7.394, 12.265], [-2.752, 10.871, 13.483], [-1.532, 6.469, 13.503], [2.945, 8.014, 13.526], [-2.81, 3.506, 13.632], [-5.567, 5.089, 13.672], [1.479, 5.148, 13.684], [0.008, 9.423, 13.777], [-4.267, 7.944, 13.777], [0.076, 2.211, 13.939], [-4.975, 10.184, 15.242], [-2.118, 8.687, 15.239], [-7.819, 4.309, 15.27], [0.765, 7.241, 15.273], [-6.384, 7.248, 15.284], [-2.128, 1.482, 15.295], [-0.696, 4.422, 15.316], [-3.514, 5.752, 15.313], [-4.994, 2.959, 15.32], [2.942, 7.961, 16.874], [-2.827, 10.846, 16.878], [-1.384, 6.535, 16.89], [1.502, 5.112, 16.91], [-5.694, 5.084, 16.932], [-2.818, 3.645, 16.938], [-4.258, 7.976, 16.937], [0.047, 9.401, 16.949], [0.067, 2.209, 16.99], [-7.86, 4.369, 18.523], [-4.984, 2.927, 18.551], [-2.103, 1.487, 18.527], [-4.982, 10.132, 18.518], [-2.105, 8.69, 18.522], [0.774, 7.252, 18.529], [-6.418, 7.258, 18.521], [-3.539, 5.814, 18.545], [-0.658, 4.377, 18.532], [-2.822, 10.848, 20.122], [0.055, 9.41, 20.138], [2.936, 7.972, 20.106], [-4.26, 7.971, 20.129], [-1.383, 6.533, 20.139], [1.498, 5.094, 20.131], [-5.699, 5.092, 20.138], [-2.821, 3.653, 20.144], [0.059, 2.216, 20.141], [-7.859, 4.375, 21.711], [-4.982, 2.934, 21.759], [-2.108, 1.501, 21.728], [-4.983, 10.131, 21.714], [-2.1, 8.686, 21.737], [0.771, 7.253, 21.744], [-6.42, 7.256, 21.735], [-3.536, 5.809, 21.756], [-0.664, 4.385, 21.731]]}, "structure_relaxed_in_r2scan": {"lattice_angstrom": [[4.319, 8.638, 0.0], [-8.638, 4.319, 0.0], [3.997, 2.362, 41.492]], "species": ["Sc", "Sc", "Sc", "Sc", "Sc", "Sc", "Sc", "Sc", "Sc", "Rh", "Rh", "Rh", "Rh", "Rh", "Rh", "Rh", "Rh", "Rh", "Sc", "Sc", "Sc", "Sc", "Sc", "Sc", "Sc", "Sc", "Sc", "As", "As", "As", "As", "As", "As", "In", "In", "Sc", "In", "In", "In", "As", "As", "As", "As", "As", "In", "In", "In", "In", "In", "As", "As", "As", "As", "As", "In", "In", "In", "In", "In", "As", "As", "As", "As", "As", "In", "In", "In", "In", "In", "As", "As", "As", "As", "As", "In", "In", "In", "In", "In", "As", "As", "As", "As", "As", "In", "In", "In", "In", "In", "As", "As", "As", "As", "As", "In", "In", "In", "In", "In", "As", "As", "As", "As", "As", "In", "In", "In", "In", "In", "Sc", "As", "As", "As", "As", "As", "As", "Sc", "Sc", "Sc", "Sc", "Sc", "Sc", "Sc", "Sc", "Sc", "Rh", "Rh", "Rh", "Rh", "Rh", "Rh", "Rh", "Rh", "Rh", "Sc", "Sc", "Sc", "Sc", "Sc", "Sc", "Sc", "Sc", "Sc", "Rh", "Rh", "Rh", "Rh", "Rh", "Rh", "Rh", "Rh", "Rh", "Sc", "Sc", "Sc", "Sc", "Sc", "Sc", "Sc", "Sc", "Sc", "Rh", "Rh", "Rh", "Rh", "Rh", "Rh", "Rh", "Rh", "Rh"], "cartesian_positions_angstrom": [[-1.061, 5.612, -18.15], [0.383, 1.281, -18.152], [0.375, 8.501, -18.141], [-3.947, 7.042, -18.092], [1.821, 4.156, -18.106], [3.256, 7.042, -18.095], [-2.5, 2.737, -18.075], [-2.505, 9.924, -18.087], [-5.373, 4.165, -18.051], [-0.343, 3.478, -16.544], [1.094, 6.318, -16.572], [-1.77, 7.78, -16.494], [2.518, 9.209, -16.489], [-6.099, 6.315, -16.468], [-0.347, 10.662, -16.487], [-4.694, 9.206, -16.44], [-3.211, 12.047, -16.463], [-3.179, 4.874, -16.399], [0.405, 1.244, -15.011], [-0.956, 5.698, -14.95], [-4.009, 7.035, -14.878], [0.37, 8.593, -14.923], [3.075, 7.052, -14.842], [-2.469, 9.903, -14.841], [1.653, 4.087, -14.794], [-2.354, 2.708, -14.737], [-5.297, 4.122, -14.706], [-4.745, 9.158, -13.596], [-3.325, 12.135, -13.575], [-3.045, 5.006, -13.512], [0.894, 6.589, -13.058], [-0.113, 10.518, -12.988], [-0.211, 2.717, -12.914], [-1.746, 7.8, -12.654], [-6.164, 6.301, -12.148], [-0.104, 4.8, -11.441], [3.127, 6.383, -11.227], [-2.445, 10.962, -11.145], [-2.346, 2.194, -11.232], [2.077, 4.125, -10.035], [-2.161, 8.532, -10.072], [-2.218, 4.527, -9.911], [-6.448, 4.604, -9.932], [2.198, 8.589, -9.916], [-4.356, 8.572, -8.481], [-0.01, 8.615, -8.472], [-8.612, 4.368, -8.398], [-4.369, 4.327, -8.354], [-0.046, 4.268, -8.311], [-0.005, 10.768, -6.888], [-4.318, 6.49, -6.852], [-4.311, 10.769, -6.929], [0.002, 2.141, -6.811], [-0.004, 6.486, -6.871], [2.16, 6.478, -5.344], [-2.16, 2.16, -5.344], [-2.16, 6.478, -5.344], [-2.16, 10.797, -5.344], [-6.478, 6.478, -5.344], [2.16, 8.638, -3.818], [-2.16, 4.319, -3.818], [-2.16, 8.638, -3.818], [-6.478, 4.319, -3.818], [2.16, 4.319, -3.818], [-4.319, 8.638, -2.29], [0.0, 0.0, -2.29], [0.0, 4.319, -2.29], [0.0, 8.638, -2.29], [-4.319, 4.319, -2.29], [-4.319, 10.797, -0.764], [0.0, 2.16, -0.764], [0.0, 6.478, -0.764], [-4.319, 2.16, -0.764], [-4.319, 6.478, -0.764], [-2.16, 6.478, 0.764], [-2.16, 10.797, 0.764], [-6.478, 6.478, 0.764], [2.16, 6.478, 0.764], [-2.16, 2.16, 0.764], [-2.16, 8.638, 2.29], [-6.478, 4.319, 2.29], [2.16, 4.319, 2.29], [2.16, 8.638, 2.29], [-2.16, 4.319, 2.29], [0.0, 4.319, 3.818], [0.0, 8.638, 3.818], [-4.319, 4.319, 3.818], [-4.319, 8.638, 3.818], [4.319, 8.638, 3.818], [0.0, 6.478, 5.344], [-4.319, 2.16, 5.344], [-4.319, 6.478, 5.344], [-4.319, 10.797, 5.344], [0.0, 2.16, 5.344], [-6.454, 6.504, 6.842], [2.164, 6.48, 6.933], [-2.188, 2.079, 6.825], [-2.158, 6.549, 6.86], [-2.154, 10.767, 6.864], [-2.371, 4.309, 8.238], [-6.456, 4.323, 8.313], [2.166, 8.657, 8.488], [-2.02, 8.657, 8.48], [-6.48, 8.594, 8.477], [-0.267, 3.698, 9.537], [0.072, 0.795, 9.658], [-4.184, 8.657, 9.937], [-4.393, 4.322, 9.945], [0.092, 8.908, 10.159], [-6.73, 7.227, 11.348], [-4.052, 6.404, 11.558], [-4.695, 2.42, 11.724], [-4.95, 9.924, 12.137], [-7.8, 4.688, 12.18], [-0.546, 4.11, 12.159], [0.637, 7.388, 12.282], [-2.764, 10.866, 13.512], [-1.53, 6.467, 13.545], [2.94, 8.012, 13.556], [-2.823, 3.504, 13.647], [-5.593, 5.108, 13.714], [1.471, 5.146, 13.736], [-0.0, 9.432, 13.8], [-4.27, 7.963, 13.807], [0.054, 2.218, 13.939], [-4.987, 10.173, 15.286], [-2.122, 8.682, 15.282], [-7.829, 4.321, 15.308], [0.761, 7.244, 15.31], [-6.408, 7.252, 15.325], [-2.123, 1.478, 15.329], [-0.699, 4.406, 15.355], [-3.526, 5.757, 15.336], [-4.994, 2.962, 15.348], [2.935, 7.957, 16.901], [-2.824, 10.845, 16.901], [-1.394, 6.534, 16.919], [1.494, 5.109, 16.955], [-5.698, 5.081, 16.963], [-2.828, 3.642, 16.961], [-4.261, 7.973, 16.97], [0.04, 9.406, 16.979], [0.06, 2.207, 17.018], [-7.865, 4.361, 18.552], [-4.985, 2.922, 18.587], [-2.108, 1.48, 18.563], [-4.979, 10.132, 18.544], [-2.106, 8.686, 18.556], [0.77, 7.253, 18.564], [-6.42, 7.253, 18.554], [-3.542, 5.809, 18.581], [-0.665, 4.376, 18.566], [-2.822, 10.844, 20.157], [0.05, 9.405, 20.182], [2.935, 7.966, 20.142], [-4.261, 7.968, 20.161], [-1.385, 6.529, 20.177], [1.495, 5.092, 20.178], [-5.703, 5.086, 20.18], [-2.826, 3.649, 20.184], [0.057, 2.211, 20.171], [-7.864, 4.369, 21.75], [-4.982, 2.926, 21.807], [-2.111, 1.491, 21.77], [-4.985, 10.125, 21.751], [-2.098, 8.679, 21.779], [0.771, 7.249, 21.801], [-6.423, 7.253, 21.765], [-3.538, 5.802, 21.804], [-0.661, 4.381, 21.775]]}}, {"contact_face": "(110)", "contact_strains_percent": [0.9, -4.9], "area_angstrom2": 56.0, "formula": "As27In24Rh20Sc27", "electron_barrier_eV": -0.6, "hole_barrier_eV": 0.85, "interface_energy_J_per_m2": 0.32, "rough_electron_barriers_at_the_semiconductors_upper_and_lower_faces_from_the_field_in_its_middle_eV": [-0.72, -0.49], "k_mesh": [6, 4, 1], "largest_force_eV_per_angstrom": 0.066, "relaxation_settled": true, "thickest_mixed_layer_angstrom": 2.5, "contact_atoms": 47, "contact_atoms_over_3.6_angstrom_from_the_semiconductors": 22, "structure_from_the_learned_potential": {"lattice_angstrom": [[4.319, 4.319, 0.0], [-8.638, 4.319, 0.0], [3.031, -0.625, 39.166]], "species": ["Sc", "Rh", "Sc", "Sc", "Rh", "Sc", "Rh", "Rh", "Sc", "Sc", "Sc", "Sc", "Rh", "As", "Rh", "As", "As", "Sc", "Sc", "In", "In", "In", "As", "As", "As", "In", "In", "In", "As", "As", "As", "In", "In", "In", "As", "As", "As", "In", "In", "In", "As", "As", "As", "In", "In", "In", "As", "As", "As", "In", "In", "In", "As", "As", "As", "In", "In", "In", "As", "As", "As", "In", "In", "Sc", "In", "As", "Sc", "As", "Rh", "As", "Sc", "Sc", "Sc", "Rh", "Rh", "Rh", "Sc", "Rh", "Sc", "Rh", "Sc", "Sc", "Sc", "Sc", "Sc", "Sc", "Rh", "Rh", "Rh", "Rh", "Sc", "Sc", "Sc", "Sc", "Rh", "Rh", "Rh", "Rh"], "cartesian_positions_angstrom": [[-1.439, 6.327, -17.16], [1.244, 5.732, -17.237], [-3.577, 4.157, -17.141], [1.78, 3.05, -17.168], [-6.297, 4.71, -17.143], [-0.353, 0.898, -17.135], [-0.929, 3.6, -17.148], [-4.126, 6.843, -17.112], [0.074, 4.627, -14.942], [-2.052, 2.372, -14.911], [-3.039, 7.976, -14.862], [-5.178, 5.819, -14.836], [2.789, 4.15, -14.885], [-4.673, 3.128, -14.62], [0.728, 1.904, -14.645], [-0.785, 3.232, -12.744], [-3.726, 6.588, -12.636], [-0.6, 0.48, -12.464], [-3.424, 3.986, -12.175], [0.763, 5.368, -12.091], [-6.494, 6.257, -12.059], [-1.642, 6.492, -10.882], [2.209, 4.051, -10.204], [-6.385, 4.534, -9.913], [-2.227, 4.137, -9.809], [0.065, 4.237, -8.46], [-4.314, 8.656, -8.499], [-4.297, 4.402, -8.226], [-4.323, 6.594, -6.849], [0.004, 2.123, -6.904], [0.005, 6.424, -6.917], [-2.16, 2.16, -5.344], [-2.16, 6.478, -5.344], [2.16, 2.16, -5.344], [-2.16, 4.319, -3.818], [-6.478, 4.319, -3.818], [2.16, 4.319, -3.818], [-4.319, 8.638, -2.29], [0.0, 4.319, -2.29], [-4.319, 4.319, -2.29], [0.0, 2.16, -0.764], [-4.319, 2.16, -0.764], [-4.319, 6.478, -0.764], [-2.16, 6.478, 0.764], [-6.478, 6.478, 0.764], [-2.16, 2.16, 0.764], [-6.478, 4.319, 2.29], [2.16, 4.319, 2.29], [-2.16, 4.319, 2.29], [0.0, 4.319, 3.818], [-4.319, 4.319, 3.818], [0.0, 0.0, 3.818], [-4.319, 2.16, 5.344], [-4.319, 6.478, 5.344], [0.0, 2.16, 5.344], [-6.485, 6.44, 6.802], [-2.154, 2.19, 6.893], [-2.158, 6.54, 6.835], [-2.196, 4.431, 8.402], [2.206, 4.224, 8.419], [-6.256, 4.349, 8.544], [-0.072, 4.763, 9.931], [-4.114, 8.077, 10.028], [1.812, 2.194, 10.147], [-4.023, 4.736, 10.3], [-0.814, 2.038, 10.618], [-2.77, 1.561, 12.435], [-1.236, 6.278, 12.631], [0.095, 0.8, 12.718], [2.133, 3.112, 12.674], [-3.888, 6.746, 12.721], [-0.552, 3.632, 12.792], [-5.992, 4.601, 12.798], [-3.281, 4.083, 12.917], [-1.642, 2.431, 14.988], [-2.753, 7.85, 15.043], [3.212, 4.093, 15.047], [-4.864, 5.642, 15.104], [-4.325, 2.944, 15.093], [0.543, 4.589, 15.13], [1.054, 1.908, 15.088], [-2.181, 5.123, 15.144], [-5.966, 4.593, 17.384], [-0.565, 3.514, 17.399], [-3.812, 6.766, 17.385], [1.598, 5.678, 17.394], [-1.116, 6.228, 17.408], [-0.04, 0.833, 17.374], [-3.254, 4.039, 17.42], [2.141, 2.975, 17.38], [1.058, 1.893, 19.674], [-2.193, 5.148, 19.701], [3.21, 4.053, 19.669], [-4.355, 2.99, 19.7], [-2.726, 7.831, 19.682], [-1.651, 2.447, 19.755], [-4.898, 5.684, 19.68], [0.508, 4.608, 19.734]]}, "structure_relaxed_in_r2scan": {"lattice_angstrom": [[4.319, 4.319, 0.0], [-8.638, 4.319, 0.0], [3.051, -0.657, 39.13]], "species": ["Sc", "Rh", "Sc", "Sc", "Rh", "Sc", "Rh", "Rh", "Sc", "Sc", "Sc", "Sc", "Rh", "As", "Rh", "As", "As", "Sc", "Sc", "In", "In", "In", "As", "As", "As", "In", "In", "In", "As", "As", "As", "In", "In", "In", "As", "As", "As", "In", "In", "In", "As", "As", "As", "In", "In", "In", "As", "As", "As", "In", "In", "In", "As", "As", "As", "In", "In", "In", "As", "As", "As", "In", "In", "Sc", "In", "As", "Sc", "As", "Rh", "As", "Sc", "Sc", "Sc", "Rh", "Rh", "Rh", "Sc", "Rh", "Sc", "Rh", "Sc", "Sc", "Sc", "Sc", "Sc", "Sc", "Rh", "Rh", "Rh", "Rh", "Sc", "Sc", "Sc", "Sc", "Rh", "Rh", "Rh", "Rh"], "cartesian_positions_angstrom": [[-1.419, 6.359, -17.134], [1.254, 5.769, -17.229], [-3.58, 4.195, -17.118], [1.78, 3.088, -17.184], [-6.306, 4.746, -17.138], [-0.358, 0.929, -17.166], [-0.906, 3.628, -17.152], [-4.128, 6.88, -17.118], [0.125, 4.674, -14.909], [-2.03, 2.424, -14.933], [-3.029, 7.984, -14.864], [-5.182, 5.86, -14.849], [2.832, 4.176, -14.949], [-4.66, 3.155, -14.553], [0.751, 1.953, -14.691], [-0.716, 3.238, -12.74], [-3.771, 6.602, -12.603], [-0.662, 0.458, -12.548], [-3.384, 4.01, -12.234], [0.767, 5.438, -12.031], [-6.517, 6.143, -12.034], [-1.656, 6.478, -10.871], [2.183, 4.0, -10.194], [-6.405, 4.493, -9.838], [-2.229, 4.096, -9.806], [0.06, 4.218, -8.481], [-4.357, 8.649, -8.508], [-4.286, 4.396, -8.232], [-4.323, 6.584, -6.828], [-0.005, 2.12, -6.882], [0.003, 6.409, -6.901], [-2.16, 2.16, -5.344], [-2.16, 6.478, -5.344], [2.16, 2.16, -5.344], [-2.16, 4.319, -3.818], [-6.478, 4.319, -3.818], [2.16, 4.319, -3.818], [-4.319, 8.638, -2.29], [0.0, 4.319, -2.29], [-4.319, 4.319, -2.29], [0.0, 2.16, -0.764], [-4.319, 2.16, -0.764], [-4.319, 6.478, -0.764], [-2.16, 6.478, 0.764], [-6.478, 6.478, 0.764], [-2.16, 2.16, 0.764], [-6.478, 4.319, 2.29], [2.16, 4.319, 2.29], [-2.16, 4.319, 2.29], [0.0, 4.319, 3.818], [-4.319, 4.319, 3.818], [0.0, 0.0, 3.818], [-4.319, 2.16, 5.344], [-4.319, 6.478, 5.344], [0.0, 2.16, 5.344], [-6.49, 6.426, 6.826], [-2.154, 2.166, 6.92], [-2.16, 6.526, 6.872], [-2.186, 4.396, 8.402], [2.195, 4.206, 8.418], [-6.268, 4.353, 8.516], [-0.063, 4.762, 9.951], [-4.131, 8.083, 10.046], [1.812, 2.156, 10.196], [-3.992, 4.701, 10.326], [-0.827, 2.042, 10.664], [-2.814, 1.604, 12.492], [-1.282, 6.173, 12.452], [0.203, 0.832, 12.722], [2.144, 3.045, 12.653], [-3.88, 6.788, 12.699], [-0.507, 3.614, 12.863], [-5.897, 4.516, 12.811], [-3.132, 4.159, 12.929], [-1.626, 2.452, 15.032], [-2.726, 7.864, 15.057], [3.215, 4.113, 14.997], [-4.852, 5.692, 15.091], [-4.31, 2.959, 15.029], [0.555, 4.628, 15.151], [1.093, 1.921, 15.082], [-2.155, 5.17, 15.123], [-5.944, 4.605, 17.359], [-0.553, 3.528, 17.384], [-3.802, 6.781, 17.36], [1.613, 5.693, 17.375], [-1.09, 6.244, 17.384], [-0.022, 0.838, 17.354], [-3.244, 4.059, 17.384], [2.156, 2.993, 17.366], [1.071, 1.906, 19.653], [-2.179, 5.151, 19.672], [3.228, 4.066, 19.649], [-4.336, 2.993, 19.679], [-2.71, 7.841, 19.646], [-1.637, 2.46, 19.718], [-4.874, 5.684, 19.651], [0.527, 4.62, 19.71]]}}], "notes_on_the_results": {"notes": ["in cells 1 and 2 the two interfaces together are rich in the semiconductor's anions, as the search could choose among a face's endings and add atoms; a real contact with fewer to draw on could have another barrier", "at electron barriers under 0.11 eV the Fermi level is inside r²SCAN's own conduction band, whose electrons may hold the barrier up", "in all of its cells the two crystals have mixed, so the interface isn't abrupt: the barrier there is that of the mixed layer found, and not of the contact's own crystal and face, and the interface energy includes the heat of that reaction, as far as this thin cell and short search let it go", "the search could add or remove atoms at the chemical potentials given, as if from a reservoir, and the interface energy includes what that gained; had the two crystals been their only source, with pure elements left over, the same cells would give 1.52 J/m², or less if those elements reacted in turn"]}, "run_times": ["structure search with the learned potential PET-MAD, 4 runs (66 to 175 atoms): 497 to 918 s each on 16 vCPUs (AMD EPYC).", "r²SCAN relaxation in our DFT code (170 atoms): 252 s on 60 vCPUs (AMD EPYC).", "r²SCAN single point in our DFT code (170 atoms): 795 s on 60 vCPUs (AMD EPYC).", "r²SCAN relaxation in our DFT code (98 atoms): 183 s on 16 vCPUs (Intel Xeon).", "r²SCAN single point in our DFT code (98 atoms): 264 s on 16 vCPUs (AMD EPYC)."]}